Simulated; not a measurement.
{"formula": "C8HN4O2Rb", "space_group": "P2_1/c", "property": "surface energy and band edges", "of": {"face": "(1 0 1)", "termination": "OH (out of C3OH), with CN (out of CN2) at 0.28 Å, half a plane of Rb2C8O2N2 at 0.90 Å, N (out of CN2) at 1.27 Å, 3 C (out of C3OH) at 1.57 Å and N at 1.71 Å beneath it as cut"}, "method": {"name": "r²SCAN+rVV10 on a slab, with HSE06 for the band edges that are marked so", "program": "dft", "known_error": "In our tests on ten faces, ionisation energies were on average 0.4 eV off in HSE06 and 0.8 in r²SCAN, and up to 1.1 and 1.7 too low (MgO), and seven faces' affinities 0.3 and 0.4 eV off on average, and up to 0.9 and 1.2; the surface energy is untested."}, "notes": ["The cut isn't flat, but goes round some atoms.", "The cut breaks 3.7 Rb–N (3.06 to 3.14 Å) and 1.9 Rb–O (2.91 Å) bonds per nm², besides 1.9 H···O (2.19 Å) hydrogen bonds, for the two new faces together.", "The slab is bare and stoichiometric. A learned potential (PET-OMat) chose its cut and starting positions, from which r²SCAN+rVV10 relaxed it, with its middle held. A reconstruction may have been missed.", "The remaining notes are on the crystal's structure and ground state.", "The gap in r²SCAN+rVV10 is typically 20 to 30% too narrow, by our tests."], "values": {"surface_energy_J_per_m2": 0.18, "ionisation_energy_eV": 5.66, "electron_affinity_eV": 4.07, "ionisation_energy_hse06_eV": 5.97, "electron_affinity_hse06_eV": 3.76, "gap_at_face_eV": 1.59, "tensile_surface_stress_averaged_over_directions_N_per_m": 0.1, "outer_atoms_move_out_from_slab_middle_A": {"O": 0.02, "H": -0.07}}, "structure": {"cell": {"a": 4.106, "b": 9.547, "c": 21.549, "beta": 96.1}, "sites": [["Rb", "4e", 0.1523, 0.11, 0.402], ["C", "4e", 0.1652, 0.1176, 0.2204], ["C", "4e", 0.275, 0.5157, 0.4375], ["C", "4e", 0.317, 0.2076, 0.6564], ["C", "4e", 0.3338, 0.7381, 0.9576], ["C", "4e", 0.3381, 0.0523, 0.1724], ["C", "4e", 0.3739, 0.5925, 0.6694], ["C", "4e", 0.396, 0.6464, 0.4198], ["C", "4e", 0.4336, 0.1551, 0.1324], ["O", "4e", 0.0452, 0.0616, 0.2635], ["O", "4e", 0.3615, 0.092, 0.6352], ["N", "4e", 0.1539, 0.2384, 0.7069], ["N", "4e", 0.1742, 0.093, 0.9498], ["N", "4e", 0.2727, 0.6485, 0.9909], ["N", "4e", 0.3965, 0.7137, 0.6679], ["H", "4e", 0.0626, 0.1625, 0.7333]], "relaxed_in": "r²SCAN+rVV10", "starting_structure": "a measured one from the Crystallography Open Database", "slab": {"atoms": 320, "thickness_A": 19.7, "surface_cell": {"a": 9.55, "b": 22.36, "gamma": 90.0}}}, "ground_state": {"method": "r²SCAN+rVV10", "program": "dft", "energy_above_hull_meV_per_atom": 286, "magnetic_order": "none"}, "run_times": {"this_property": ["The learned potential PET-OMat, first guess at the structure, which DFT may not use (64 atoms): 17 s on 4 vCPUs (Intel Xeon).", "The learned potential PET-OMat, screening and relaxations of candidate slabs, 6 runs: from 11 s (at most 128 atoms) to 40 min (at most 200 atoms, 7 faces) on 16 vCPUs (AMD EPYC), summing to 86 min.", "r²SCAN+rVV10 relaxation in a fixed cell, 8 runs (cell with vacuum): from 61 s (64 atoms, 8 k-points, 19 steps) to 4.8 min (192 atoms, 2 k-points, 24 steps) on 16 vCPUs, summing to 22 min.", "r²SCAN+rVV10 single point, 15 runs: from 8 s (64 atoms, 6 k-points, cell with vacuum) to 3.2 min (320 atoms, 3 k-points, cell with vacuum) on 16 vCPUs, summing to 13 min.", "r²SCAN+rVV10 single point with band energies, 6 runs: from 8 s (64 atoms, 18 k-points, bands at 1 k-point) to 4.1 min (320 atoms, 3 k-points, bands at 9 k-points, cell with vacuum) on 16 vCPUs (AMD EPYC), summing to 13 min.", "HSE06 single point with band energies (64 atoms, 15 k-points, bands at 1 k-point): 82 s on 32 vCPUs (Intel Xeon).", "HSE06 single point, 4 runs (cell with vacuum): from 52 s (64 atoms, 6 k-points) to 11 min (192 atoms, 2 k-points) on 16 vCPUs, summing to 28 min.", "Together these used 44 vCPU-hours.", "These runs were for 4 cuts of its faces together."]}}